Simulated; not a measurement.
{"formula": "MnFeB3", "space_group": "Cmcm", "property": "phonon spectrum", "method": {"name": "harmonic phonons by finite displacements in r²SCAN", "program": "The DFT code for the forces and phonopy 4.13 for the interpolation, with our own scripts for the force constants and sums", "known_error": "In our tests on crystals that r²SCAN makes magnetic metals, the highest optical frequency at Γ, without any longitudinal shift, was typically 4% from the measured one and at worst 19% (12 crystals), but it gave a stable ferromagnet (hcp Co) a large imaginary mode in two programs."}, "notes": ["The force constants are from frozen waves at 18 distinct wavevectors, on a superlattice that is at least 11 Å across.", "The k-mesh stands for a supercell 43 Å across, and not the 48 or more that we aim at in a metal, to keep within our limits on one calculation's memory and time.", "Its magnetic state has less symmetry than its space group, as has any distortion that comes with it, which can split modes, and where it makes two kinds of one named point, the softer is listed.", "The electrons are smeared by 0.15 eV, which weakens any anomaly that comes from the Fermi surface.", "The sums over the modes are given whether or not the crystal survives to each temperature, and leave out anharmonicity, thermal expansion, the electrons' part and the spins' part.", "The k-points can move a metal's low modes far: in our tests a denser mesh raised one by half in one metal, and made a large imaginary one real in another.", "An instability that the Fermi surface causes between the calculated wavevectors could be missed, as could a weak one to a uniform strain.", "The Debye temperature is that of a Debye spectrum with the same mean frequency, and can lie far from the usual one, which rests on the sound waves.", "The dispersion's lines are in the reciprocal axes of the conventional cell, and run from Γ up to the wave that doubles the primitive cell. A point with * is interpolated, which is least sure for the lowest branches, and can make a real mode imaginary. The moments make some equivalent directions unlike. Each line is only one of those, and its indices don't say which.", "Wavevectors q are in the reciprocal axes of the conventional cell. After ≡ comes the shortest equivalent one.", "The remaining notes are on the crystal's structure and ground state.", "r²SCAN puts the magnetic metals Cr, Fe and Co too low in energy beside many of their compounds, so one that has been made can seem unstable, most of all where that element is among its competing phases.", "r²SCAN can give a metal moments that are too large, or that the real one lacks, and can choose the wrong order."], "caution": "The crystal's structure or ground state is in some doubt; see the notes after the results.", "structure": {"cell": {"a": 2.939, "b": 18.027, "c": 2.974}, "sites": [["Mn", "4c", 0, 0.0722, 0.25], ["Fe", "4c", 0, 0.7959, 0.25], ["B", "4c", 0, 0.3796, 0.25], ["B", "4c", 0, 0.4756, 0.25], ["B", "4c", 0, 0.6739, 0.25]], "relaxed_in": "r²SCAN", "starting_structure": "a calculated one from the Alexandria database"}, "values": {"has_imaginary_modes": false, "highest_frequency_cm-1": 897, "optical_frequencies_at_gamma_cm-1": [162, 165, 172, 181, 217, 230, 232, 257, 307, 425, 441, 450, 466, 478, 489, 494, 496, 520, 544, 554, 605, 726, 814, 816, 860, 876, 889], "frequencies_at_zone_boundary_cm-1": {"q = (1, 0, 0) ≡ (0, 1, 0)": [88, 94, 101, 104, 148, 162, 194, 212, 214, 220, 268, 308, 418, 423, 453, 466, 477, 492, 496, 515, 520, 546, 552, 600, 729, 814, 816, 860, 875, 891], "q = (1/2, 1/2, 1/2)": [178, 178, 220, 220, 233, 233, 234, 234, 251, 251, 271, 271, 459, 459, 510, 510, 519, 519, 522, 522, 570, 570, 700, 700, 736, 736, 819, 819, 880, 880], "q = (1/2, 1/2, 0)": [182, 184, 195, 197, 213, 218, 220, 221, 232, 233, 265, 271, 406, 416, 452, 480, 490, 496, 528, 535, 542, 571, 576, 591, 706, 806, 806, 851, 882, 884], "q = (0, 0, 1/2)": [188, 188, 195, 195, 221, 221, 232, 232, 247, 247, 287, 287, 462, 462, 482, 482, 488, 488, 523, 523, 543, 543, 711, 711, 751, 751, 820, 820, 888, 888], "q = (1, 0, 1/2) ≡ (0, 1, 1/2)": [192, 192, 196, 196, 214, 214, 227, 227, 256, 256, 283, 283, 465, 465, 482, 482, 488, 488, 525, 525, 543, 543, 705, 705, 754, 754, 821, 821, 888, 888]}, "dispersion_cm-1": {"(ζ, 0, 0)": {"ζ = 0": [0, 0, 0, 162, 165, 172, 181, 217, 230, 232, 257, 307, 425, 441, 450, 466, 478, 489, 494, 496, 520, 544, 554, 605, 726, 814, 816, 860, 876, 889], "ζ = 1/2*": [184, 184, 194, 195, 214, 215, 221, 221, 231, 236, 262, 276, 407, 420, 449, 482, 485, 498, 524, 535, 543, 572, 575, 592, 706, 805, 806, 851, 883, 884], "ζ = 1": [88, 94, 101, 104, 148, 162, 194, 212, 214, 220, 268, 308, 418, 423, 453, 466, 477, 492, 496, 515, 520, 546, 552, 600, 729, 814, 816, 860, 875, 891]}, "(0, ζ, 0)": {"ζ = 0": [0, 0, 0, 162, 165, 172, 181, 217, 230, 232, 257, 307, 425, 441, 450, 466, 478, 489, 494, 496, 520, 544, 554, 605, 726, 814, 816, 860, 876, 889], "ζ = 1/2*": [47, 53, 82, 131, 144, 186, 200, 208, 216, 227, 264, 308, 424, 428, 451, 466, 477, 491, 495, 506, 519, 545, 553, 603, 728, 814, 816, 860, 875, 890], "ζ = 1": [88, 94, 101, 104, 148, 162, 194, 212, 214, 220, 268, 308, 418, 423, 453, 466, 477, 492, 496, 515, 520, 546, 552, 600, 729, 814, 816, 860, 875, 891]}, "(0, 0, ζ)": {"ζ = 0": [0, 0, 0, 162, 165, 172, 181, 217, 230, 232, 257, 307, 425, 441, 450, 466, 478, 489, 494, 496, 520, 544, 554, 605, 726, 814, 816, 860, 876, 889], "ζ = 1/4": [135, 151, 166, 185, 194, 203, 206, 225, 240, 249, 272, 298, 437, 454, 473, 489, 493, 501, 512, 545, 547, 550, 576, 628, 713, 790, 812, 863, 882, 896], "ζ = 1/2": [188, 188, 195, 195, 221, 221, 232, 232, 247, 247, 287, 287, 462, 462, 482, 482, 488, 488, 523, 523, 543, 543, 711, 711, 751, 751, 820, 820, 888, 888]}}, "density_of_states": {"bin_width_cm-1": 50, "percent_of_modes": [0, 0, 2, 10, 19, 8, 0, 0, 3, 13, 13, 7, 2, 2, 4, 2, 6, 9]}, "mean_frequency_cm-1": 460, "mean_frequency_by_element_cm-1": {"Mn": 224, "Fe": 239, "B": 613}, "debye_temperature_of_the_mean_frequency_K": 883, "widest_gap_cm-1": 98, "branch_groups": [{"branches": 12, "range_cm-1": [0, 308], "kinetic_energy_percent": {"Mn": 48, "Fe": 47}}, {"branches": 16, "range_cm-1": [406, 865], "kinetic_energy_percent": {"B": 97}}, {"branches": 2, "range_cm-1": [875, 897], "kinetic_energy_percent": {"B": 100}}], "zero_point_energy_meV_per_atom": 85.6, "vibrational_free_energy_meV_per_atom": {"50 K": 86, "100 K": 85, "200 K": 80, "298 K": 69, "600 K": 2, "1000 K": -139}, "vibrational_entropy_J_per_K_mol_atoms": {"50 K": 0.3, "100 K": 2.2, "200 K": 8.0, "298 K": 13.8, "600 K": 27.6, "1000 K": 39.4}, "isochoric_heat_capacity_J_per_K_mol_atoms": {"50 K": 1.0, "100 K": 5.1, "200 K": 12.1, "298 K": 16.7, "600 K": 22.1, "1000 K": 23.9}, "isochoric_specific_heat_at_298_K_J_per_g_K": 0.582, "mean_on_site_force_constant_N_per_m": {"Mn": 177, "Fe": 210, "B": 257}, "rms_displacement_along_one_axis_at_298_K_Å": {"Mn": 0.059, "Fe": 0.057, "B": 0.062}, "rms_displacement_along_one_axis_at_0_K_Å": {"Mn": 0.038, "Fe": 0.037, "B": 0.053}, "rms_displacement_by_axis_at_298_K_Å": {"Mn": {"a": 0.06, "b": 0.059, "c": 0.057}, "Fe": {"a": 0.058, "b": 0.051, "c": 0.062}, "B": {"a": 0.068, "b": 0.061, "c": 0.057}}}, "ground_state": {"method": "r²SCAN", "program": "dft", "energy_above_hull_meV_per_atom": 31, "magnetic_order": "antiferromagnetic"}, "notes_on_the_results": {"notes": ["The zone's boundary is listed only where a wave doubles the cell. The softest mode there has 68% of its kinetic energy on Fe, 18% on B and 14% on Mn, and moves the atoms mostly along a. Fe moves furthest.", "The forces are those of its calculated antiferromagnetic order at 0 K.", "The remaining notes are on the crystal's structure and ground state.", "In its magnetic order, a distortion shifts atoms by up to 0.03 Å, which is averaged out in the structure that is given."]}, "run_times": {"this_property": ["r²SCAN single point, 181 runs (spin-polarised): from 18 s (20 atoms, 384 k-points) to 8.3 min (80 atoms, 96 k-points) on 16 vCPUs, summing to 8.5 h.", "phonopy, phonon spectrum and thermal properties from given force constants (10 atoms): 2 s on 4 vCPUs (AMD EPYC).", "phonopy, phonon density of states from given force constants (10 atoms): 2 s on 4 vCPUs (AMD EPYC).", "phonopy, phonon dispersion from given force constants (10 atoms): 2 s on 4 vCPUs (AMD EPYC).", "Together these used 136 vCPU-hours."]}}